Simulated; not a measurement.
{"formula": "Sc5ZrIn6", "space_group": "Immm", "property": "relaxed structure and formation energy", "method": {"name": "r²SCAN", "program": "dft", "known_error": "On alloys and other crystals with few anions or none in our tests, it missed measured formation enthalpies by 0.05 eV per atom and volumes by 1.5% on average. Its competing phases and elements may have used any of our builds. Put on one zero, their energies agreed within 0.13 meV per atom in nine of ten, but about one magnetic run in fifty ended in another state."}, "notes": ["A learned potential took the relaxation's first steps, and DFT finished it. No distortion of lower symmetry was looked for, except any that an order of spins or orbitals brings, so the crystal may be unstable against one.", "The hull is built from a list of measured and predicted phases of these elements, in the same method. Most of those were relaxed by a learned potential and then loosely by DFT, which in a few left the potential's cell as it was.", "In our tests the cohesive energies of 22 transition metals missed by 0.4 eV per atom on average, and a compound carries its elements' errors in proportion.", "The states at the Fermi level are averaged over about 0.1 eV.", "A label such as Sc1 counts that element's sites, in the structure's order.", "The formation energy is relative to hcp Sc (ferromagnetic in r²SCAN, unlike the real metal; the moments lower that metal by about 40 meV per Sc atom), ω-Zr (lower in r²SCAN than its usual form) and tetragonal In.", "Our list of phases has no other structure of this formula, so none was compared.", "r²SCAN can give a metal moments that are too large, or that the real one lacks, and can choose the wrong order."], "caution": "Some of these results are doubtful; see the notes after them.", "values": {"formation_energy_eV_per_atom": -0.53, "energy_above_hull_meV_per_atom": 6, "cohesive_energy_eV_per_atom": 3.88, "band_gap_eV": 0.0, "states_at_fermi_level_per_eV_per_atom": 0.54, "unenhanced_sommerfeld_coefficient_mJ_per_K2_per_mol_of_atoms": 1.26, "density_g_per_cm3": 6.26, "volume_Å3_per_atom": 22.21, "magnetic_order": "antiferromagnetic", "kind_of_order_is_decided_in_this_method": false, "net_moment_μB_per_formula_unit": 0.0, "dimensions_of_bonding": 3, "is_polar": false, "nearest_neighbours_Å": {"Sc–In": 3.13, "Zr–In": 3.15}, "neighbours": {"Sc1": "8 In (4 at 3.13 and 4 at 3.14 Å) and 4 Sc at 3.19 Å [cuboctahedron]", "Sc2": "8 In (2 at 3.14 and 6 at 3.15 Å), 2 Zr at 3.17 Å and 2 Sc at 3.18 Å [cuboctahedron]", "Sc3": "8 In at 3.14 Å and 4 Sc (2 at 3.18 and 2 at 3.19 Å) [cuboctahedron]", "Zr": "8 In (4 at 3.15 and 4 at 3.16 Å) and 4 Sc at 3.17 Å [cuboctahedron]", "In1": "6 Sc (2 at 3.13 and 4 at 3.14 Å), 2 Zr at 3.16 Å and 4 In at 3.18 Å [cuboctahedron]", "In2": "7 Sc (4 at 3.14 and 3 at 3.15 Å), 1 Zr at 3.15 Å and 4 In at 3.18 Å [cuboctahedron]"}, "lowest_mixture_of_other_formulas": [{"formula": "Sc4ZrIn5", "space_group": "P4/mmm", "share_of_atoms": 0.833, "formation_energy_eV_per_atom": -0.532, "structure_is_from": "Alexandria"}, {"formula": "ScIn", "space_group": "P4/mmm", "share_of_atoms": 0.167, "formation_energy_eV_per_atom": -0.556, "structure_is_from": "the Materials Project"}], "energy_above_that_mixture_meV_per_atom": 6}, "structure": {"cell": {"a": 4.497, "b": 8.79, "c": 13.487}, "sites": [["Sc", "2a", 0, 0, 0], ["Sc", "4i", 0, 0, 0.3346], ["Sc", "4j", 0.5, 0, 0.1677], ["Zr", "2d", 0.5, 0, 0.5], ["In", "4h", 0, 0.2521, 0.5], ["In", "8l", 0, 0.249, 0.1668]], "relaxed_in": "r²SCAN", "before_relaxation": {"source": "a calculated one from the Alexandria database", "space_group": "Immm", "cell": {"a": 4.532, "b": 8.707, "c": 13.607}, "sites": [["Sc", "2a", 0, 0, 0], ["Sc", "4i", 0, 0, 0.3345], ["Sc", "4j", 0.5, 0, 0.1675], ["Zr", "2d", 0.5, 0, 0.5], ["In", "4h", 0, 0.2505, 0.5], ["In", "8l", 0, 0.2497, 0.1668]]}}, "notes_on_the_results": {"notes": ["The relaxed crystal is itself among the listed phases, one from Alexandria.", "The magnetic order is undecided, since the lowest states are too close to rank with confidence."]}, "run_times": {"relaxation_and_ground_state": ["The learned potential PET-MAD, first guess at the structure, which DFT may not use (12 atoms): 10 s on 4 vCPUs (AMD EPYC).", "r²SCAN single point, 2 runs (12 atoms): 16 s (189 k-points, light settings) and 17 s (45 k-points, spin-polarised) on 4 vCPUs (AMD EPYC).", "r²SCAN single point, 43 runs (spin-polarised): from 10 s (12 atoms, 189 k-points, light settings) to 65 s (24 atoms, 96 k-points, light settings) on 16 vCPUs, summing to 18 min.", "r²SCAN relaxation (12 atoms, 144 k-points, spin-polarised, 5 steps): 22 s on 16 vCPUs (AMD EPYC).", "r²SCAN single point with band energies (24 atoms, 162 k-points, bands at 87 k-points, spin-polarised): 65 s on 16 vCPUs (AMD EPYC).", "Together these used 5.4 vCPU-hours."]}}